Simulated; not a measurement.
{"material": "Cu(001) on C(110) (diamond structure)", "family": "metal films on covalent crystals", "design": {"metal": "Cu(001)", "substrate": "diamond(110)"}, "interface": "Cu(001) on C(110) (diamond structure)", "metal_structure": "fcc", "model": "A clean film on a clean face, at 0 K. It is strained to a common cell with at least six of its atoms to a layer, and never to a smaller one or a multiple of that, even where the two lattices match, so it usually meets the face at many different sites. The work of adhesion is the work to part them, or twice the metal's surface energy if that is less. The contact angle follows from it by the Young–Dupré equation.", "method": "r²SCAN+rVV10 with PAW at 450 eV, in the DFT code. The learned potential PET-MAD searched for the face's reconstruction and the film's placing, and DFT relaxed the lowest that it found, with the ceramic's lower half held and the film's outer layers rigid. There is no dipole correction. Each material's crystal and surface energy, and an insulator's band edges, were calculated once beforehand, and aren't among this design's timed runs.", "check_against_measurements": {"summary": "This method failed its check. The work of adhesion was compared with published wetting, mostly read at second hand. Nearly all is of liquid drops, whose works were divided by 0.78, the median ratio of the liquids' measured tensions to the calculated surface energies. On 27 pairs, changes were 0.65 J/m² off, where 0.45 was allowed and predicting none gives 0.61, and the values were 0.7 J/m² too high on average, perhaps because the measured faces were oxidised. Changes of metal on one crystal were 0.44 off, against 0.70, and changes of crystal 0.92, against 0.36. The angle was not scored, and the height and the barrier are unchecked. Only six of the listed crystals were compared, and no film of Sb, Bi or a compound.", "properties": {}}, "known_limit": "The work to part is the strained film's, while the metal's surface energy is the unstrained one. The contact angle, the cap on the work of adhesion and any interface energy therefore mix the two, and may be biased where the strain changes the film's area by over 5%, as it does in this cell. The size of that bias wasn't calculated.", "caution": "Some of these results are doubtful; see the notes after them.", "work_of_adhesion_J_per_m2": 3.52, "work_to_part_J_per_m2": 3.52, "work_to_part_before_sides_relax_J_per_m2": 4.37, "work_to_part_by_PET_MAD_J_per_m2": 2.85, "given_back_as_sides_relax_J_per_m2": {"film": 0.07, "ceramic": 0.77}, "contact_angle_degrees": 42, "metal_surface_energy_J_per_m2": 2.02, "ceramic_surface_energy_mean_of_both_faces_J_per_m2": 5.98, "first_layer_above_highest_ceramic_atom_angstrom": 1.71, "first_layer_to_nearest_ceramic_atom": {"Cu–C": {"least_angstrom": 2.08, "mean_angstrom": 2.12, "film_atoms": 6, "film_atoms_near_the_least": 6, "near_means_within_angstrom": 0.35}}, "in_the_top_angstrom_of_a_cell_of_the_bare_face": "4 C", "area_angstrom2": 35.8, "film_principal_strains": [-0.0008, -0.0579], "angle_as_laid_between_film_shortest_in_plane_bond_and_face_shortest_repeat_degrees": 0.0, "k_mesh": [5, 4, 1], "electron_barrier_with_HSE06_edges_eV": 4.0, "ceramic_HSE06_gap_on_its_mesh_eV": 5.34, "barrier_range_over_the_middle_atoms_eV": 0.14, "barrier_definition": "The bulk's HSE06 conduction edge, lined up on the electrostatic potential at the slab's middle atoms, less the slab's r²SCAN+rVV10 Fermi level. The range is the span of those atoms' line-ups. That span is between single sites of a thin, relaxed slab, and isn't the mean's error. In 173 test designs the innermost atoms alone moved the mean by at most about 0.25 eV.", "bulk_HSE06_and_r2SCAN_edges_seconds_on_16_CPUs": 7, "structure_relaxed_by_PET_MAD": {"cell_angstrom": [[5.032, 0.0, 0.0], [0.0, 7.116, 0.0], [0.0, 0.0, 25.802]], "elements": ["C", "C", "C", "C", "C", "C", "C", "C", "C", "C", "C", "C", "C", "C", "C", "C", "C", "C", "C", "C", "C", "C", "C", "C", "C", "C", "C", "C", "C", "C", "C", "C", "C", "C", "C", "C", "C", "C", "C", "C", "C", "C", "C", "C", "C", "C", "C", "C", "C", "C", "C", "C", "C", "C", "C", "C", "Cu", "Cu", "Cu", "Cu", "Cu", "Cu", "Cu", "Cu", "Cu", "Cu", "Cu", "Cu", "Cu", "Cu", "Cu", "Cu", "Cu", "Cu", "Cu", "Cu", "Cu", "Cu", "Cu", "Cu"], "positions_angstrom": [[3.774, 2.775, 5.503], [3.774, 6.333, 5.503], [1.258, 2.775, 5.503], [1.258, 6.333, 5.503], [2.516, 7.011, 5.5], [2.516, 3.453, 5.5], [0.0, 7.011, 5.5], [0.0, 3.453, 5.5], [0.0, 0.923, 6.558], [0.0, 4.481, 6.558], [2.516, 0.923, 6.558], [2.516, 4.481, 6.558], [3.774, 1.745, 6.558], [3.774, 5.303, 6.558], [1.258, 1.745, 6.558], [1.258, 5.303, 6.558], [3.774, 2.672, 7.852], [3.774, 6.23, 7.852], [1.258, 2.672, 7.852], [1.258, 6.23, 7.852], [2.516, 7.113, 7.852], [2.516, 3.555, 7.852], [0.0, 7.113, 7.852], [0.0, 3.555, 7.852], [0.0, 0.89, 9.108], [0.0, 4.448, 9.108], [2.516, 0.89, 9.108], [2.516, 4.448, 9.108], [1.258, 1.779, 9.108], [1.258, 5.337, 9.108], [3.774, 1.779, 9.108], [3.774, 5.337, 9.108], [3.774, 2.668, 10.369], [3.773, 6.232, 10.372], [1.258, 2.668, 10.369], [1.257, 6.232, 10.372], [2.516, 7.117, 10.375], [2.516, 3.554, 10.366], [-0.0, 7.117, 10.375], [0.0, 3.554, 10.366], [0.005, 0.91, 11.654], [-0.004, 4.464, 11.62], [2.521, 0.91, 11.654], [2.512, 4.464, 11.62], [1.255, 1.769, 11.648], [1.258, 5.316, 11.626], [3.771, 1.769, 11.648], [3.774, 5.316, 11.626], [3.753, 2.732, 12.833], [3.804, 6.253, 12.858], [1.237, 2.732, 12.833], [1.288, 6.253, 12.858], [2.543, 7.05, 12.845], [2.488, 3.544, 12.864], [0.027, 7.05, 12.845], [-0.028, 3.544, 12.864], [3.522, 7.1, 14.807], [2.223, 4.849, 14.412], [2.418, 9.297, 14.497], [6.038, 7.1, 14.807], [4.739, 4.849, 14.412], [4.934, 9.297, 14.497], [4.724, 8.338, 16.683], [4.744, 5.821, 16.657], [3.545, 3.547, 16.304], [2.208, 8.338, 16.683], [2.228, 5.821, 16.657], [1.03, 3.547, 16.304], [3.471, 7.091, 18.522], [3.471, 4.719, 18.522], [3.471, 9.463, 18.522], [5.987, 7.091, 18.522], [5.987, 4.719, 18.522], [5.987, 9.463, 18.522], [4.729, 8.277, 20.302], [4.729, 5.905, 20.302], [4.729, 3.533, 20.302], [2.213, 8.277, 20.302], [2.213, 5.905, 20.302], [2.213, 3.533, 20.302]]}, "structure_relaxed_by_DFT": {"cell_angstrom": [[5.032, 0.0, 0.0], [0.0, 7.116, 0.0], [0.0, 0.0, 25.802]], "elements": ["C", "C", "C", "C", "C", "C", "C", "C", "C", "C", "C", "C", "C", "C", "C", "C", "C", "C", "C", "C", "C", "C", "C", "C", "C", "C", "C", "C", "C", "C", "C", "C", "C", "C", "C", "C", "C", "C", "C", "C", "C", "C", "C", "C", "C", "C", "C", "C", "C", "C", "C", "C", "C", "C", "C", "C", "Cu", "Cu", "Cu", "Cu", "Cu", "Cu", "Cu", "Cu", "Cu", "Cu", "Cu", "Cu", "Cu", "Cu", "Cu", "Cu", "Cu", "Cu", "Cu", "Cu", "Cu", "Cu", "Cu", "Cu"], "positions_angstrom": [[3.774, 2.775, 5.503], [3.774, 6.333, 5.503], [1.258, 2.775, 5.503], [1.258, 6.333, 5.503], [2.516, 7.011, 5.5], [2.516, 3.453, 5.5], [0.0, 7.011, 5.5], [0.0, 3.453, 5.5], [0.0, 0.923, 6.558], [0.0, 4.481, 6.558], [2.516, 0.923, 6.558], [2.516, 4.481, 6.558], [3.774, 1.745, 6.558], [3.774, 5.303, 6.558], [1.258, 1.745, 6.558], [1.258, 5.303, 6.558], [3.774, 2.672, 7.852], [3.774, 6.23, 7.852], [1.258, 2.672, 7.852], [1.258, 6.23, 7.852], [2.516, 7.113, 7.852], [2.516, 3.555, 7.852], [0.0, 7.113, 7.852], [0.0, 3.555, 7.852], [0.0, 0.89, 9.108], [0.0, 4.448, 9.108], [2.516, 0.89, 9.108], [2.516, 4.448, 9.108], [1.258, 1.779, 9.108], [1.258, 5.337, 9.108], [3.774, 1.779, 9.108], [3.774, 5.337, 9.108], [3.776, 2.667, 10.368], [3.774, 6.232, 10.369], [1.26, 2.667, 10.368], [1.258, 6.232, 10.369], [2.517, 7.114, 10.374], [2.518, 3.553, 10.365], [0.001, 7.114, 10.374], [0.002, 3.553, 10.365], [0.009, 0.9, 11.656], [-0.001, 4.466, 11.611], [2.525, 0.9, 11.656], [2.515, 4.466, 11.611], [1.257, 1.762, 11.644], [1.262, 5.321, 11.619], [3.773, 1.762, 11.644], [3.778, 5.321, 11.619], [3.751, 2.732, 12.804], [3.814, 6.239, 12.848], [1.235, 2.732, 12.804], [1.298, 6.239, 12.848], [2.551, 7.046, 12.837], [2.486, 3.54, 12.829], [0.035, 7.046, 12.837], [-0.03, 3.54, 12.829], [3.481, 7.142, 14.792], [2.077, 4.841, 14.395], [2.387, 9.331, 14.5], [5.997, 7.142, 14.792], [4.593, 4.841, 14.395], [4.903, 9.331, 14.5], [4.697, 8.352, 16.67], [4.752, 5.834, 16.626], [3.49, 3.562, 16.298], [2.181, 8.352, 16.67], [2.236, 5.834, 16.626], [0.974, 3.562, 16.298], [3.468, 7.101, 18.486], [3.468, 4.729, 18.486], [3.468, 9.473, 18.486], [5.984, 7.101, 18.486], [5.984, 4.729, 18.486], [5.984, 9.473, 18.486], [4.726, 8.287, 20.266], [4.726, 5.915, 20.266], [4.726, 3.543, 20.266], [2.21, 8.287, 20.266], [2.21, 5.915, 20.266], [2.21, 3.543, 20.266]]}, "notes_on_the_results": {"warnings": ["The first layer's atoms have moved sideways against one another by 0.6 Å in rms, so that layer has turned or rearranged under the rest of the film, and the results are for that structure. In PET-MAD this placing takes 2.85 J/m² to part, against a median of 2.82 for all 16."]}, "run_times": ["search of a film's placings with PET-MAD (80 atoms): 62 s on 16 vCPUs (AMD EPYC).", "r²SCAN+rVV10 relaxation of a slab, 5 runs (24 to 80 atoms): 44 to 176 s each on 16 vCPUs (Intel Xeon).", "r²SCAN+rVV10 levels of a slab (80 atoms): 36 s on 16 vCPUs (Intel Xeon)."]}